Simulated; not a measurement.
{"material": "amorphous SiO₂/largely crystalline HfO₂ with an oxide layer of 50% Ga and 50% Sn", "family": "dipole layers between amorphous silica and largely crystalline hafnia", "design": {"dopant": "Sn", "codopant": "Ga", "share": 50}, "added_cations_1e14_per_cm2": {"Ga": 3.63, "Sn": 3.63}, "method": "Learned potentials made this structure. NEP89 quenched the two films, and PET-MAD relaxed them, and then, with every mass set to 25 u, melted the middle of the stack at 5000 K, held it at 3200 K for 4.5 ps, cooled it to 1400 K in 9 ps and then to 100 K, and relaxed it. r²SCAN at 500 eV (PAW, Γ point, dipole correction) then relaxed it for up to 12 steps, towards 0.12 eV/Å. Atoms tagged 0 stayed where the potentials put them, and those tagged 2 moved as one body. The undoped stacks' and crystalline oxides' values were calculated beforehand in the DFT code, with the same PAW files. A threshold shift is the vacuum step of a blank, which is the same stack with a layer of HfO₂, less this stack's.", "check_against_measurements": "This method missed its check: for six elements, differences between mean shifts were 0.32 V off, where 0.25 was allowed and predicting no change gives 0.44. That supports a large change's direction, and not its size. The other quantities are unchecked. No measured shift was compared for Ga. No measured shift was compared for Sn.", "limits": "There is no silicon channel, gate metal or fixed charge, and the layer was put at the interface by hand. The potentials have no explicit long-range electrostatics. PET-MAD's energies favour large dipoles more than r²SCAN's do, so it probably exaggerates differences between layers. The slab's free faces can set its gap. The melt's height is fixed by an assumed volume for each oxide, which the added thickness mostly repeats.", "note": "This is one small glass. Its step scatters from glass to glass by 0.6 to 1.2 V, depending on the layer, so only the mean of many is a prediction. A state's shares are as the DFT code divides it among the atoms, and another division would give other shares.", "zero_of_the_shifts": "The blank only adds HfO₂ to HfO₂, which should shift nothing, yet its vacuum step lies 0.26 ± 0.05 V from that of the stack with no layer, for an unknown cause. So the zero of these shifts is unsure by about that much, and those from the blank were mostly more negative than the measured ones.", "threshold_shift_of_all_cells_V": {"mean": 0.035, "standard_error": 0.071, "cells": 122, "mean_from_the_stack_with_no_layer": 0.296}, "r2SCAN": {"vacuum_step_hafnia_less_silica_eV": -1.694, "slab_gap_eV": 3.592, "highest_filled_state_shares": {"O": 0.96, "Si": 0.01, "Hf": 0.01, "Sn": 0.01, "Ga": 0.01}, "lowest_empty_state_shares": {"O": 0.55, "Si": 0.03, "Hf": 0.06, "Sn": 0.29, "Ga": 0.07}, "threshold_shift_V": 0.068, "largest_force_left_eV_per_angstrom": 0.252, "dopants": {"Ga": {"effective_coordination_number": 4.19, "oxygen_bond_angstrom": 1.881, "share_of_its_oxygens_on_Si": 0.35, "share_of_its_oxygens_on_Hf": 0.65}, "Sn": {"effective_coordination_number": 5.07, "oxygen_bond_angstrom": 2.016, "share_of_its_oxygens_on_Si": 0.37, "share_of_its_oxygens_on_Hf": 0.63}}, "Si_O_Si_bridges": 40, "oxygens_on_one_Si": 16, "O_O_bonds": 0}, "structure_from_the_learned_potentials": {"cell_angstrom": [10.5, 10.5, 29.0], "elements": "O O O Si O Si Si Si O O O O O O Si O Si Si O O O O O O Si O Si O O Si Si Si O Si O O O Si Si O O O O O O O O Si O O O Si O Si O O O O O O Si O Si O Si O Si O Si O Si O O O O O O O Hf O O O O O O Hf Hf Hf O Hf O Hf O O Hf O O O O O O O O O O Hf O O Hf O O O O Hf O Hf Hf O O O O Hf O Hf O O Hf O O O Hf Hf O O Hf Hf Hf Hf O Hf Hf O O Hf O O O Sn Sn Sn O O O O O Ga O O O O O Ga O Sn Ga Ga", "tags": "1010001111111110011110001100010101011111001110111010111000000010011100001121121121221222111112221212112112221122111122222121122111112122222122211111111111111111111111", "positions_angstrom": [[4.339, 9.9, 12.014], [4.009, 0.845, 5.779], [9.397, 0.823, 11.932], [4.506, 9.771, 5.894], [3.148, 3.468, 6.246], [2.521, 4.906, 6.843], [3.229, 5.068, 9.822], [9.276, 2.934, 9.29], [4.412, 8.132, 14.084], [10.348, 6.036, 11.959], [3.518, 5.835, 15.251], [7.958, 7.427, 15.335], [1.835, 5.588, 10.394], [5.909, 7.856, 11.422], [3.903, 7.392, 15.365], [4.399, 2.02, 8.139], [7.486, 9.611, 6.086], [4.664, 2.644, 9.574], [2.168, 9.885, 14.059], [4.968, 1.646, 10.826], [7.09, 10.125, 11.974], [7.993, 0.663, 5.944], [10.472, 0.589, 6.329], [8.596, 8.468, 5.671], [5.736, 9.484, 11.336], [8.992, 9.15, 10.297], [9.773, 7.464, 6.227], [3.448, 8.718, 5.183], [9.188, 4.302, 8.356], [2.022, 1.011, 13.947], [3.411, 1.947, 6.842], [10.086, 5.036, 13.221], [0.634, 7.739, 5.338], [10.432, 2.099, 11.855], [2.069, 1.305, 7.5], [1.237, 1.1, 15.486], [0.654, 5.609, 14.341], [8.686, 9.852, 11.772], [1.129, 6.773, 11.257], [8.205, 3.238, 10.436], [2.666, 6.396, 6.135], [0.243, 10.16, 8.724], [9.135, 8.829, 13.0], [3.377, 3.482, 10.125], [1.263, 1.47, 12.605], [9.349, 5.873, 6.154], [5.775, 9.878, 9.765], [8.85, 8.663, 14.61], [0.678, 7.869, 10.155], [8.902, 1.745, 8.222], [5.907, 3.653, 9.349], [9.834, 4.478, 6.868], [4.427, 5.894, 10.509], [6.895, 4.167, 10.54], [0.05, 2.496, 10.25], [1.863, 9.152, 7.023], [10.144, 7.732, 7.804], [6.03, 9.548, 5.313], [9.42, 3.087, 6.063], [0.948, 4.583, 7.017], [9.185, 1.55, 6.622], [3.348, 5.159, 8.2], [5.791, 6.72, 10.285], [7.209, 9.273, 7.648], [2.166, 7.961, 5.909], [7.097, 5.76, 10.3], [10.189, 8.701, 9.214], [6.326, 3.944, 11.999], [1.078, 0.036, 7.384], [4.611, 9.432, 7.492], [5.838, 8.989, 8.446], [5.655, 7.423, 8.835], [10.167, 4.686, 16.638], [3.616, 4.098, 12.898], [1.646, 4.269, 23.765], [7.984, 9.058, 17.793], [5.818, 7.638, 20.146], [4.085, 0.76, 23.815], [1.409, 9.554, 16.174], [5.694, 2.849, 14.348], [1.681, 2.522, 21.808], [8.654, 5.141, 13.962], [1.644, 0.768, 23.761], [6.897, 7.763, 23.766], [0.592, 0.775, 20.208], [5.522, 4.263, 22.292], [0.274, 4.265, 22.289], [8.19, 6.012, 23.389], [8.336, 7.765, 19.983], [7.17, 2.369, 19.777], [0.734, 6.534, 17.943], [1.854, 6.071, 19.624], [2.389, 7.799, 15.942], [4.087, 4.262, 23.816], [5.522, 0.761, 22.292], [9.335, 0.764, 23.817], [5.489, 9.424, 18.358], [1.683, 9.513, 21.807], [5.733, 0.681, 20.181], [9.338, 4.264, 23.815], [3.089, 0.744, 19.941], [0.496, 7.808, 20.124], [9.654, 2.516, 21.999], [2.092, 3.856, 15.861], [10.26, 8.686, 15.432], [8.188, 9.511, 23.391], [9.658, 9.517, 22.002], [4.405, 2.511, 22.002], [7.133, 9.531, 19.707], [0.45, 2.562, 18.153], [6.932, 6.014, 21.806], [9.656, 6.014, 21.996], [2.119, 7.502, 12.28], [4.532, 4.23, 18.515], [2.998, 4.195, 19.871], [9.648, 7.842, 18.454], [8.187, 2.513, 23.392], [4.407, 9.51, 21.999], [6.933, 9.508, 21.808], [6.897, 4.266, 23.762], [1.646, 7.762, 23.759], [4.465, 0.757, 18.431], [1.683, 6.01, 21.803], [1.46, 5.771, 16.089], [0.472, 4.442, 19.972], [4.407, 6.011, 21.999], [0.271, 0.767, 22.292], [3.083, 2.353, 17.978], [8.314, 4.032, 19.39], [5.851, 4.29, 20.191], [1.735, 9.669, 19.6], [1.825, 2.428, 19.74], [9.338, 7.762, 23.812], [5.835, 0.731, 16.53], [0.274, 7.763, 22.287], [5.525, 7.761, 22.292], [2.938, 6.011, 23.388], [2.937, 2.513, 23.39], [4.087, 7.761, 23.816], [7.239, 5.934, 19.658], [2.938, 9.51, 23.39], [6.93, 2.512, 21.809], [6.894, 0.762, 23.762], [6.609, 9.352, 16.393], [8.474, 6.224, 17.902], [5.018, 7.837, 16.494], [2.982, 7.941, 19.623], [4.578, 7.53, 18.506], [8.376, 5.409, 15.905], [4.931, 2.664, 12.501], [2.837, 10.105, 17.63], [7.873, 9.905, 15.012], [3.251, 5.901, 18.041], [8.196, 0.729, 19.53], [5.804, 5.893, 18.252], [3.213, 8.783, 12.869], [7.613, 3.68, 16.525], [10.208, 3.468, 12.719], [4.8, 3.778, 16.529], [0.424, 9.405, 17.982], [3.4, 1.793, 14.148], [6.226, 2.565, 16.104], [5.704, 2.458, 18.41], [3.841, 3.859, 14.808], [9.879, 4.121, 18.402], [1.617, 2.382, 16.765]]}, "structure_after_r2SCAN": {"cell_angstrom": [10.5, 10.5, 29.0], "elements": "O O O Si O Si Si Si O O O O O O Si O Si Si O O O O O O Si O Si O O Si Si Si O Si O O O Si Si O O O O O O O O Si O O O Si O Si O O O O O O Si O Si O Si O Si O Si O Si O O O O O O O Hf O O O O O O Hf Hf Hf O Hf O Hf O O Hf O O O O O O O O O O Hf O O Hf O O O O Hf O Hf Hf O O O O Hf O Hf O O Hf O O O Hf Hf O O Hf Hf Hf Hf O Hf Hf O O Hf O O O Sn Sn Sn O O O O O Ga O O O O O Ga O Sn Ga Ga", "tags": "1010001111111110011110001100010101011111001110111010111000000010011100001121121121221222111112221212112112221122111122222121122111112122222122211111111111111111111111", "positions_angstrom": [[4.297, 9.924, 12.031], [4.009, 0.845, 5.779], [9.402, 0.714, 11.893], [4.506, 9.771, 5.894], [3.148, 3.468, 6.246], [2.521, 4.906, 6.843], [3.24, 5.065, 9.815], [9.272, 2.931, 9.286], [4.3, 8.027, 14.012], [10.282, 5.943, 11.831], [3.349, 5.628, 15.0], [7.654, 7.242, 15.165], [1.827, 5.55, 10.36], [5.856, 7.876, 11.436], [3.734, 7.169, 15.204], [4.399, 2.02, 8.139], [7.486, 9.611, 6.086], [4.733, 2.675, 9.525], [2.029, 9.743, 14.014], [5.114, 1.64, 10.72], [7.058, 10.137, 11.945], [7.993, 0.663, 5.944], [10.472, 0.589, 6.329], [8.596, 8.468, 5.671], [5.693, 9.502, 11.334], [8.943, 9.101, 10.244], [9.773, 7.464, 6.227], [3.448, 8.718, 5.183], [9.188, 4.302, 8.356], [1.686, 0.831, 14.043], [3.411, 1.947, 6.842], [9.996, 4.942, 13.089], [0.634, 7.739, 5.338], [10.407, 2.007, 11.813], [2.069, 1.305, 7.5], [0.65, 0.764, 15.402], [0.579, 5.447, 14.19], [8.635, 9.773, 11.726], [1.08, 6.72, 11.207], [8.215, 3.272, 10.447], [2.666, 6.396, 6.135], [0.243, 10.16, 8.724], [9.023, 8.691, 12.921], [3.458, 3.487, 10.13], [1.233, 1.395, 12.611], [9.349, 5.873, 6.154], [5.739, 9.868, 9.764], [8.662, 8.434, 14.505], [0.667, 7.86, 10.138], [8.902, 1.745, 8.222], [5.954, 3.716, 9.322], [9.834, 4.478, 6.868], [4.421, 5.902, 10.522], [6.924, 4.227, 10.533], [0.043, 2.438, 10.224], [1.863, 9.152, 7.023], [10.144, 7.732, 7.804], [6.03, 9.548, 5.313], [9.42, 3.087, 6.063], [0.948, 4.583, 7.017], [9.185, 1.55, 6.622], [3.348, 5.159, 8.2], [5.778, 6.744, 10.293], [7.209, 9.273, 7.648], [2.166, 7.961, 5.909], [7.11, 5.818, 10.329], [10.178, 8.694, 9.196], [6.309, 4.027, 11.999], [1.078, 0.036, 7.384], [4.611, 9.432, 7.492], [5.838, 8.989, 8.446], [5.655, 7.423, 8.835], [9.944, 4.531, 16.458], [3.386, 3.621, 12.823], [1.428, 4.019, 23.593], [7.753, 8.821, 17.654], [5.588, 7.387, 19.979], [3.867, 0.51, 23.643], [1.144, 9.301, 16.077], [5.371, 2.366, 14.248], [1.463, 2.272, 21.636], [8.545, 5.092, 13.786], [1.427, 0.519, 23.589], [6.68, 7.513, 23.594], [0.376, 0.542, 20.033], [5.304, 4.013, 22.12], [0.056, 4.016, 22.118], [7.973, 5.762, 23.218], [8.107, 7.514, 19.84], [6.978, 2.12, 19.611], [0.512, 6.313, 17.822], [1.63, 5.827, 19.472], [2.241, 7.599, 15.814], [3.87, 4.012, 23.644], [5.304, 0.511, 22.121], [9.117, 0.515, 23.645], [5.249, 9.162, 18.188], [1.465, 9.264, 21.635], [5.512, 0.453, 19.998], [9.12, 4.014, 23.643], [2.88, 0.5, 19.766], [0.271, 7.556, 19.983], [9.436, 2.267, 21.828], [1.909, 3.759, 15.931], [10.047, 8.257, 15.369], [7.971, 9.262, 23.219], [9.441, 9.267, 21.83], [4.188, 2.262, 21.83], [6.905, 9.284, 19.538], [0.336, 2.337, 17.925], [6.714, 5.764, 21.634], [9.439, 5.764, 21.824], [2.058, 7.436, 12.256], [4.314, 3.972, 18.354], [2.784, 3.956, 19.709], [9.413, 7.598, 18.312], [7.97, 2.264, 23.22], [4.189, 9.261, 21.827], [6.716, 9.258, 21.636], [6.679, 4.016, 23.59], [1.429, 7.513, 23.587], [4.27, 0.51, 18.248], [1.465, 5.761, 21.631], [1.262, 5.625, 15.98], [0.249, 4.186, 19.797], [4.19, 5.762, 21.827], [0.053, 0.517, 22.12], [2.947, 2.13, 17.824], [8.118, 3.768, 19.16], [5.646, 4.013, 20.02], [1.518, 9.434, 19.448], [1.624, 2.181, 19.551], [9.121, 7.512, 23.64], [5.645, 0.462, 16.386], [0.056, 7.513, 22.115], [5.308, 7.511, 22.12], [2.72, 5.761, 23.216], [2.719, 2.263, 23.219], [3.869, 7.511, 23.644], [7.028, 5.678, 19.482], [2.721, 9.26, 23.218], [6.713, 2.262, 21.637], [6.676, 0.512, 23.59], [6.409, 9.078, 16.215], [8.206, 6.022, 17.718], [4.848, 7.53, 16.36], [2.761, 7.704, 19.454], [4.355, 7.272, 18.343], [8.164, 5.217, 15.725], [5.012, 2.645, 12.371], [2.584, 9.903, 17.461], [7.754, 9.715, 14.939], [3.038, 5.671, 17.887], [7.981, 0.466, 19.407], [5.577, 5.632, 18.117], [3.14, 8.751, 12.802], [7.469, 3.425, 16.207], [10.124, 3.359, 12.665], [4.69, 3.617, 16.359], [0.185, 9.153, 17.864], [2.807, 1.666, 14.856], [6.043, 2.305, 16.004], [5.557, 2.218, 18.193], [3.574, 3.596, 14.752], [9.709, 3.832, 18.185], [1.535, 2.07, 16.512]]}, "run_times": ["melt and quench of 2 cells with the learned potential PET-MAD, 64 runs (166 atoms): 2,485 to 5,979 s each on 4 vCPUs (AMD EPYC, Intel Xeon).", "r²SCAN relaxation, 128 runs (166 atoms): 150 to 1,558 s each on 16 vCPUs (AMD EPYC, Intel Xeon).", "HSE06 single point, 4 runs (166 atoms): 434 to 637 s each on 16 vCPUs (AMD EPYC)."]}